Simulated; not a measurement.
{"formula": "Ho7PtI12", "space_group": "R-3", "property": "refractive index and optical absorption", "method": {"name": "r²SCAN+rVV10 by independent particles, moved to HSE06's gap, without excitons, local fields, phonons or spin–orbit coupling", "program": "our DFT code", "known_error": "We have no test on magnets or with 4f electrons held in the core, and in our tests on 54 other crystals with direct gaps over 1.2 eV, it missed the refractive index measured below the gap by 3% on average."}, "notes": ["The onsets share the error of HSE06's gap. We have no test on such magnets, and in our tests on 44 magnetic insulators of 3d metals HSE06 missed the measured gap by 0.7 eV on average.", "The remaining notes are on the crystal's structure and ground state.", "Ho is calculated as trivalent, with its 4f electrons held in the core, so their moment and levels are left out. Its PAW file is pslibrary's, regenerated with an added f projector that was set by agreement with VASP.", "The ground state's values with spin–orbit coupling are our DFT code's without it, plus the changes that VASP finds in r²SCAN, since our DFT code can't add it with our PAW files that hold 4f electrons in the core.", "r²SCAN+rVV10 can choose the wrong magnetic order, or give one to a crystal that really has none."], "caution": "Some of these results are doubtful; see the notes after them.", "structure": {"cell": {"a": 15.391, "c": 10.447}, "sites": [["Ho", "3a", 0, 0, 0], ["Ho", "18f", 0.0446, 0.1593, 0.3516], ["Pt", "3b", 0, 0, 0.5], ["I", "18f", 0.0184, 0.5865, 0.161], ["I", "18f", 0.0524, 0.1858, 0.8417]], "relaxed_in": "r²SCAN+rVV10", "starting_structure": "a calculated one from the Materials Project"}, "values": {"refractive_index_at_long_wavelengths": 3.02, "electronic_permittivity": 9.13, "refractive_index_at_589_nm": 2.73, "refractive_index_at_589_nm_by_polarisation": {"across c": 3.01, "along c": 2.08}, "birefringence_at_long_wavelengths": 0.454, "birefringence_at_589_nm": 0.942, "abbe_number": null, "onset_of_direct_absorption_at_1_per_μm_eV": 0.59, "onset_above_band_gap_eV": 0.11, "onset_of_direct_absorption_at_10_per_μm_eV": 1.14, "direct_absorption_at_589_nm_per_μm": 17, "efficiency_of_an_ideal_solar_cell_0.5_μm_thick_by_direct_absorption_percent": 12.9}, "ground_state": {"method": "r²SCAN+rVV10", "program": "our DFT code", "energy_above_hull_meV_per_atom": 7, "magnetic_order_without_4f_moments": "antiferromagnetic"}, "notes_on_the_results": {"notes": ["Every transition is moved up by 0.27 eV, which makes the least direct gap 0.55 eV, as in HSE06. The band gap in HSE06 is 0.48 eV, and without phonons nothing is absorbed between the two.", "The transition across r²SCAN+rVV10's least direct gap is forbidden or nearly so: its Kane energy 2|p|²/m is under 0.01 eV. The first transition at that point whose mean Kane energy is 1 eV or more lies 1.60 eV higher.", "The polarisations' onsets lie close together: their spread, from where one reaches 1 per μm to where all do, is 0.04 eV.", "Up to 8 eV, the mean ε₂, smoothed by 0.1 eV, has 6 peaks, of which the lowest in energy and the most prominent are 4.4 at 0.7 eV, 6.8 at 1.2 eV, 3.6 at 2.2 eV and 8.2 at 6.2 eV.", "Light of 589 nm lies above the direct gap, so the index there is the real part of a complex one, which we haven't tested and which can change fast with the wavelength. The mean index doesn't rise from 656 nm to 486, where it is 2.56 and 2.44, so it has no Abbe number.", "Sunlight (AM1.5G) offers 66.8 mA/cm² above the band gap of 0.48 eV, of which a film 500 nm thick on a mirror, with no reflection at its front, absorbs 63.3 by direct transitions. With only the radiative loss of a perfect absorber with that gap, a film's efficiency would be 12.9%.", "In a magnet one shift for all transitions is crude, and those within an ion's own shell, which colour many such crystals, are missing. If p, d or f levels of Pt and I form a band edge, spin–orbit coupling mixes them, which can brighten a weak or forbidden transition, though not one that parity forbids. The 4f electrons of Ho are held in the core, so every transition from or to them is missing, and the real crystal can absorb light below these onsets.", "The order of its spins splits polarisations that the given structure makes alike, so the spread of the onsets is unsure, and the birefringence may owe something to that order.", "Where absorption is strong near so narrow a direct gap, a small error in that gap changes the index greatly, even at long wavelengths. So the index, the permittivity and any birefringence may be far off.", "The remaining notes are on the crystal's structure and ground state.", "The spins lie 9.5 Å or more apart and hardly couple, so they would be paramagnetic at all but the lowest temperatures.", "The ground state's band edges weren't searched for again with spin–orbit coupling, so its gap with that may be too wide.", "In r²SCAN+rVV10, a gap as narrow as this crystal's is often half the real one, or less."]}, "run_times": {"this_property": ["Our DFT code, HSE06 single point with band energies, 2 runs (40 atoms, 4 k-points, spin-polarised): 1.7 h (bands at 3 k-points) and 3.8 h (bands at 8 k-points) on 32 vCPUs (AMD EPYC).", "Our DFT code, PBEsol+U single point (40 atoms, 4 k-points, spin-polarised): 32 s on 16 vCPUs (AMD EPYC).", "Our DFT code, HSE06 single point (40 atoms, 4 k-points, spin-polarised): 19 min on 32 vCPUs (AMD EPYC).", "Our DFT code, r²SCAN+rVV10 single point with independent-particle optics (40 atoms, 32 k-points, 620 bands, k·p interpolation between the k-points, spin-polarised): 11 min on 16 vCPUs (AMD EPYC).", "Our DFT code, r²SCAN+rVV10 single point with independent-particle optics (40 atoms, 32 k-points, 1 k-point for the optics, 133 empty bands, spin-polarised): 6.2 min on 16 vCPUs (AMD EPYC).", "Together these used 193 vCPU-hours."]}}